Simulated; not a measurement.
{"formula": "ScAgZn2", "space_group": "Fm-3m", "property": "relaxed structure and formation energy", "method": {"name": "r²SCAN", "program": "dft", "known_error": "On alloys and other crystals with few anions or none in our tests, it missed measured formation enthalpies by 0.05 eV per atom and volumes by 1.5% on average. Its competing phases and elements may have used any of our builds. Put on one zero, their energies agreed within 0.13 meV per atom in nine of ten, but about one magnetic run in fifty ended in another state."}, "notes": ["A learned potential took the relaxation's first steps, and DFT finished it. No distortion of lower symmetry was looked for, except any that an order of spins or orbitals brings, so the crystal may be unstable against one.", "The hull is built from a list of measured and predicted phases of these elements, in the same method. Most of those were relaxed by a learned potential and then loosely by DFT, which in a few left the potential's cell as it was.", "In our tests the cohesive energies of 22 transition metals missed by 0.4 eV per atom on average, and a compound carries its elements' errors in proportion.", "The states at the Fermi level are averaged over about 0.1 eV.", "The formation energy is relative to hcp Sc (ferromagnetic in r²SCAN, unlike the real metal; the moments lower that metal by about 40 meV per Sc atom), fcc Ag and hcp Zn.", "Our list of phases has no other structure of this formula, so none was compared.", "The relaxed crystal is itself among the listed phases, one from the Materials Project."], "structure": {"cell": {"a": 6.398}, "sites": [["Sc", "4a", 0, 0, 0], ["Ag", "4b", 0.5, 0.5, 0.5], ["Zn", "8c", 0.25, 0.25, 0.25]], "relaxed_in": "r²SCAN", "before_relaxation": {"source": "a calculated one from the Materials Project", "space_group": "Fm-3m", "cell": {"a": 6.406}, "sites": [["Sc", "4a", 0, 0, 0], ["Ag", "4b", 0.5, 0.5, 0.5], ["Zn", "8c", 0.25, 0.25, 0.25]]}}, "values": {"formation_energy_eV_per_atom": -0.283, "energy_above_hull_meV_per_atom": 39, "cohesive_energy_eV_per_atom": 2.74, "band_gap_eV": 0.0, "states_at_fermi_level_per_eV_per_atom": 0.35, "unenhanced_sommerfeld_coefficient_mJ_per_K2_per_mol_of_atoms": 0.84, "density_g_per_cm3": 7.19, "volume_Å3_per_atom": 16.37, "magnetic_order": "none", "dimensions_of_bonding": 3, "is_polar": false, "nearest_neighbours_Å": {"Ag–Zn": 2.77, "Sc–Zn": 2.77}, "neighbours": {"Sc": "8 Zn at 2.77 Å and 6 Ag at 3.20 Å", "Ag": "8 Zn at 2.77 Å and 6 Sc at 3.20 Å", "Zn": "4 Sc at 2.77 Å, 4 Ag at 2.77 Å and 6 Zn at 3.20 Å"}, "lowest_mixture_of_other_formulas": [{"formula": "Sc2Ag4Zn3", "space_group": "Fmmm", "share_of_atoms": 0.562, "formation_energy_eV_per_atom": -0.276, "structure_is_by_analogy": true}, {"formula": "ScZn3", "space_group": "Pnma", "share_of_atoms": 0.25, "formation_energy_eV_per_atom": -0.359, "structure_is_by_analogy": true}, {"formula": "ScZn2", "space_group": "P6/mmm", "share_of_atoms": 0.188, "formation_energy_eV_per_atom": -0.407, "structure_is_by_analogy": true}], "energy_above_that_mixture_meV_per_atom": 39}, "notes_on_the_results": {"notes": ["No lower state came from starting with parallel or opposed spins."]}, "run_times": {"relaxation_and_ground_state": ["The learned potential PET-MAD, first guess at the structure, which DFT may not use (4 atoms): 11 s on 4 vCPUs (Intel Xeon).", "r²SCAN single point, 7 runs: from 5 s (4 atoms, 5×5×5 k-mesh, spin-polarised) to 14 s (8 atoms, 256 k-points, spin-polarised, light settings) on 4 vCPUs (Intel Xeon), summing to 57 s.", "r²SCAN relaxation, 2 runs (4 atoms): 9 s (8×8×8 k-mesh, 5 steps) and 15 s (15×15×15 k-mesh, 4 steps) on 4 vCPUs (Intel Xeon).", "r²SCAN single point with band energies (4 atoms, 9×9×9 k-mesh, bands at 132 k-points): 7 s on 4 vCPUs (Intel Xeon).", "Together these used 6.6 vCPU-minutes."]}}